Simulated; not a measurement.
{"title": "On LiF(100), TaCl₅ hands one Cl to one Li atom, and leaves with one of the surface's halogen atoms", "sort": "barrier of a ligand exchange", "process": "A model of a step in thermal atomic layer etching. Materials and reagents are varied systematically, so this pair needn't be a known or workable etch.", "equation": "F* + TaCl₅ → Cl* + TaFCl₄", "notation": "A star marks what is bound to the surface. Each gas is the one written molecule, though some would condense or form dimers, as those of Al and Ga do strongly.", "surface": "LiF(100). The reacting atom is one of the top Li atoms, chosen for its low coordination. It starts with 5 F as neighbours, of which no F is terminal. Only paths that hand the ligand to that atom were searched.", "series": [{"series": "On fluorides and fluorinated surfaces, TaCl₅ hands one Cl to a metal atom, and leaves with one of the surface's halogen atoms", "what_changes": "the surface", "here": "LiF(100)"}, {"series": "On LiF(100), a reagent hands one Cl to one Li atom, and leaves with one of the surface's halogen atoms", "what_changes": "the reagent", "here": "TaCl₅"}], "method": {"slab": "The slab was cut from the crystal, at r²SCAN+rVV10's lattice, as a stoichiometric and nonpolar one whose ending the learned potential PET-MAD chose. Both its sides were relaxed in r²SCAN+rVV10 before its lowest atoms were held. For this record DFT relaxed all but the 60 held atoms of the slab's 150 (Li₇₅F₇₅), in a periodic cell of 11.58 by 11.58 Å at 118° (1.18 nm²) that is 27.5 Å high.", "dft": "Plane-wave PAW DFT, with a cutoff of 570 eV (around which the plane waves fade out), the Γ point alone, Gaussian smearing of 0.02 eV and a dipole correction. Each gas is one molecule in a box, at the same cutoff. Structures were converged on r²SCAN+rVV10's own forces, to 0.03 eV/Å unless a doubt says otherwise, by our optimiser, in which a learned potential only chooses the next point. Each energy is then a single point with a search for lower electronic states, magnetic ones included. The values in HSE06-D3(BJ), rev-vdW-DF2, RPBE and ωB97M-V are such single points on r²SCAN+rVV10's structures, and not those methods' own minima or saddles. RPBE has no dispersion term, so can put a state that dispersion binds, as it does a large adsorbed molecule, far too high.", "search": "Paths were searched with the potential PET-MAD (PET-MAD-S 1.6, learned from r²SCAN without spin), with D3(BJ) added. From 80 choices of reacting atoms it relaxed 214 poses with the bonds half made, tried to climb from 38 of them to saddles, and drove the bonds from 20 other starts, and found 31 paths, repeats included. The choices were of these sorts: Ta goes to a bridging F of the same Li atom; Ta goes to a bridging F that isn't bonded to that Li atom. 4 of the lowest paths were then tried in the DFT run that was kept. The record gives one that runs downhill from the gas if there is one, and otherwise the lowest, preferring those without side reactions. Each saddle has a negative curvature in DFT, and was followed down on both sides. A lower path, or another reaction altogether, may exist. Any barrier between the gas and the path's start wasn't searched for in DFT. Where a path's products lie above its saddle, it was ranked mostly by their energy in the potential. The potential also searched for deeper bound states, from about 30 starts in which the ligand had already passed. By the potential, none was deep enough for its rise to the products to exceed the path's largest.", "zero_point_terms": "They are harmonic, from the vibrations of 8 atoms at and around the reacting bonds, with all the others held. None is given for a value whose free molecule isn't wholly among those atoms.", "warnings": "The optimiser's points go through the program's interface for dynamics, which can warn of a trajectory's energy whenever the search jumps to an unrelated structure. A real change of electronic state at a given structure shows against its single point, and is then listed as a doubt."}, "known_errors": ["This sort missed our check against the temperatures at which chlorosilanes begin to exchange Cl for F on fluoride powders, which tests only an order. Over 14 cases, the path's highest point over the free reagent in r²SCAN+rVV10 put 16 of 22 like pairs (73%) in the measured order, where the mark was 75% and chance gives 50%. No other reagent or sort of surface was tested. Si(CH₃)₄, which doesn't react, lay above SiCl₄ on 5 of the 5 fluorides that have both values, where the mark was 5 of 6. No single step's measured barrier was found.", "A search with twice the effort and another seed led DFT to a highest saddle or a product over 0.1 eV lower in 8 of 28 repeated cases (by up to 1.19 eV), and to another sort of outcome in 3. On bare oxides alone, it found a lower one in 4 of 7. A finer k-mesh changed 14 cases' energies by 0.003 eV on average (0.4% of their mean size), and by at most 0.01.", "Molecules and crystals passed our check of the changes between like cases, against measured or tabulated enthalpies, which include the vibrations that these energies lack. r²SCAN+rVV10's mean errors, with their shares of the enthalpies' mean size, were 0.17 eV (5%) for 19 sublimations of halides, 0.10 eV (9%) for 13 gaseous dimers and adducts, 0.31 eV (33%) for 9 gas reactions that each exchange two to four F for Cl (half of it from InF₃ alone) and 0.33 eV (35%) for 4 reactions that form gaseous acetylacetonates. In the first two groups its values mostly lie above the enthalpies. On r²SCAN+rVV10's structures the four shares were 4, 8, 50 and 52% in HSE06-D3(BJ); 11, 10, 39 and 46% in rev-vdW-DF2; 43, 42, 41 and 53% in RPBE; 4, 5, 35 and 24% in ωB97M-V.", "Energies are electronic ones, extrapolated to no smearing, with no zero-point, thermal or entropy terms and no spin–orbit coupling. They hold for this slab and coverage, and the slab's size wasn't varied for this case."], "doubts": ["Some of these results are doubtful; see the notes after them."], "reacting_bonds": {"site_and_mechanism": "Ta goes to a bridging F of the same Li atom", "bonds_to_form": ["Cl152–Li52", "Ta151–F122"], "bonds_to_break": ["Ta151–Cl152"], "bonds_free_to_break_or_stay": ["F122–Li50", "F122–Li52", "F122–Li58", "F122–Li74", "F122–Li75"]}, "outcome": "One saddle was found on the path. The step's largest rise is from the adsorbed complex to the products apart.", "values": [{"quantity": "barrier", "definition": "The energy of the saddle less that of the adsorbed complex. The path itself starts 0.41 eV above the latter, and no barrier between those two was calculated.", "eV": {"r²SCAN+rVV10": 0.86, "HSE06-D3(BJ)": 0.86, "rev-vdW-DF2": 0.84, "RPBE": 0.67, "ωB97M-V": 0.84}, "agreement": "The slab's 4 methods with dispersion span 0.02 eV, or 2% of r²SCAN+rVV10's value.", "zero_point_term_to_add_eV": {"r²SCAN+rVV10": 0.01}}, {"quantity": "saddle's energy from the gas", "definition": "The energy of the saddle less that of the reactants apart. It's negative where the saddle lies below the gas's level.", "eV": {"r²SCAN+rVV10": -0.54, "HSE06-D3(BJ)": -0.89, "rev-vdW-DF2": -0.25, "RPBE": 0.58, "ωB97M-V": -0.57}, "agreement": "The slab's 4 methods with dispersion agree on the sign, and span 0.64 eV, or 119% of r²SCAN+rVV10's value. RPBE, without dispersion, has the opposite sign to r²SCAN+rVV10."}, {"quantity": "reverse barrier", "definition": "The energy of the saddle less that of the path's end.", "eV": {"r²SCAN+rVV10": 0.66, "HSE06-D3(BJ)": 0.69, "rev-vdW-DF2": 0.51, "RPBE": 0.27, "ωB97M-V": 0.68}, "agreement": "The slab's 4 methods with dispersion span 0.18 eV, or 27% of r²SCAN+rVV10's value.", "zero_point_term_to_add_eV": {"r²SCAN+rVV10": -0.01}}, {"quantity": "largest rise", "definition": "Each method's own largest rise from one state to a later one, between the reactants and the products, among the states that it calculated. In r²SCAN+rVV10 it's from the adsorbed complex to the products apart.", "eV": {"r²SCAN+rVV10": 1.38, "HSE06-D3(BJ)": 1.65, "rev-vdW-DF2": 1.18, "RPBE": 0.67, "ωB97M-V": 1.34}, "agreement": "The slab's 4 methods with dispersion span 0.47 eV, or 34% of r²SCAN+rVV10's value."}, {"quantity": "adsorption energy", "definition": "The energy of the adsorbed complex less that of the reactants apart. It's negative where the gas binds. That state is a chemically bound adduct, with Ta151–F122 formed. Only places near the reacting sites were searched.", "eV": {"r²SCAN+rVV10": -1.4, "HSE06-D3(BJ)": -1.75, "rev-vdW-DF2": -1.09, "RPBE": -0.09, "ωB97M-V": -1.41}, "agreement": "The slab's 4 methods with dispersion agree on the sign, and span 0.66 eV, or 47% of r²SCAN+rVV10's value. RPBE, without dispersion, has the same sign as r²SCAN+rVV10."}, {"quantity": "reaction energy", "definition": "The energy of the products apart less that of the reactants apart. It's negative where the step releases energy. The surface after was relaxed from this path's end, and may not be in its lowest form.", "eV": {"r²SCAN+rVV10": -0.02, "HSE06-D3(BJ)": -0.1, "rev-vdW-DF2": 0.09, "RPBE": 0.14, "ωB97M-V": -0.07}, "agreement": "The slab's 4 methods with dispersion disagree on the sign, and span 0.19 eV."}, {"quantity": "reaction energy before anything leaves", "definition": "The energy of the path's end less that of the reactants apart.", "eV": {"r²SCAN+rVV10": -1.19, "HSE06-D3(BJ)": -1.57, "rev-vdW-DF2": -0.76, "RPBE": 0.31, "ωB97M-V": -1.25}, "agreement": "The slab's 4 methods with dispersion agree on the sign, and span 0.81 eV, or 68% of r²SCAN+rVV10's value. RPBE, without dispersion, has the opposite sign to r²SCAN+rVV10."}, {"quantity": "desorption energy of what leaves", "definition": "The energy of the products apart less that of the path's end. It includes the surface's relaxation afterwards, and no barrier to it was searched for.", "eV": {"r²SCAN+rVV10": 1.18, "HSE06-D3(BJ)": 1.48, "rev-vdW-DF2": 0.85, "RPBE": -0.17, "ωB97M-V": 1.18}, "agreement": "The slab's 4 methods with dispersion agree on the sign, and span 0.63 eV, or 53% of r²SCAN+rVV10's value. RPBE, without dispersion, has the opposite sign to r²SCAN+rVV10."}], "notes": ["The potential also found a route to the products apart with no saddle, whose top it puts at -0.1 eV, so the gas may be able to leave without crossing this one.", "The bond Ta151–F122 is already made at the path's start, so the reagent is chemically bound there, and any barrier to that bond's forming is unknown.", "The first search's path had its top at -0.54 eV from the reactants apart in r²SCAN+rVV10, and a saddle at which none of the step's bonds was clearly changing. So the search was repeated from another seed. That gave a path whose saddles and end reach -0.54 eV, and whose reaction energy is -0.01 eV. It may have had no saddle, or a higher start. It was less sound or not clearly better, so this record gives the first. The first's reaction energy is -0.01 eV.", "No rate is given, since the barrier or the vibrations that were calculated don't support one."], "states": {"about": "All of these are r²SCAN+rVV10's, unless a key names another method. An atom's number is its place in the cell, and a bonded neighbour is any atom within about 1.3 times the sum of the covalent radii, which at a saddle can be a mere contact. Energies count from the surface before the step, with any arriving gas far away. An imaginary wavenumber is from DFT's curvature along a direction that the optimiser's model gave, so its size is a lower limit. A slab's gap and edges are those of the whole thin slab at its k-points, surface states and underside included, so they aren't the material's own. Where a molecule has no bound empty level, its LUMO is a state of its box. The dipole is the whole cell's, and is positive where its positive end is on top. A bond is called parted once it's over a fifth longer than at first, so its atoms can still be bonded neighbours.", "in_order": [{"state": "the surface before the step", "is": "a minimum", "lengths_Å": {"F122–Li50": 2.0, "F122–Li52": 1.99, "F122–Li58": 1.99, "F122–Li74": 1.99, "F122–Li75": 1.98}, "bonded_neighbours_Å": {"Li50": "F110 1.99, F120 1.99, F119 1.99, F112 1.99, F122 2.00, F80 2.00", "Li52": "F110 1.95, F129 1.99, F124 1.99, F122 1.99, F123 1.99", "Li58": "F112 1.95, F127 1.98, F132 1.99, F122 1.99, F129 1.99", "Li74": "F119 1.95, F135 1.98, F124 1.99, F133 1.99, F122 1.99", "Li75": "F120 1.95, F122 1.98, F132 1.98, F125 1.99, F133 1.99", "F122": "Li75 1.98, Li58 1.99, Li52 1.99, Li74 1.99, Li50 2.00"}, "bader_charges_e": {"Li50": 0.91, "Li52": 0.92, "Li58": 0.92, "Li74": 0.92, "Li75": 0.92, "F122": -0.91}, "gap_eV": {"r²SCAN+rVV10": 7.77, "HSE06-D3(BJ)": 8.75}, "band_edges_from_the_vacuum_eV": {"r²SCAN+rVV10": {"highest_filled": -8.18, "lowest_empty": -0.41}, "HSE06-D3(BJ)": {"highest_filled": -9.27, "lowest_empty": -0.53}}, "dipole_e_Å": -0.02}, {"state": "the arriving gas", "is": "a molecule of TaCl₅", "lengths_Å": {"Ta151–Cl152": 2.32}, "bonded_neighbours_Å": {"Ta151": "Cl154 2.27, Cl156 2.27, Cl155 2.27, Cl153 2.32, Cl152 2.32", "Cl152": "Ta151 2.32"}, "bader_charges_e": {"Ta151": 2.56, "Cl152": -0.54}, "homo_lumo_gap_eV": {"r²SCAN+rVV10": 3.79, "HSE06-D3(BJ)": 4.69}}, {"state": "the adsorbed complex", "is": "a minimum off the path, the lowest that was found with the gas whole, which may lie at another site", "energy_eV": -1.4, "lengths_Å": {"Ta151–Cl152": 2.35, "Ta151–F122": 2.07, "Cl153–Li52": 2.63}, "bonded_neighbours_Å": {"Li52": "F123 1.88, F129 1.98, F124 1.98, F110 2.02, F122 2.27, Cl153 2.63", "F122": "Ta151 2.07, Li75 2.26, Li58 2.27, Li52 2.27, Li74 2.27", "Ta151": "F122 2.07, Cl154 2.27, Cl152 2.35, Cl153 2.35, Cl156 2.35, Cl155 2.35", "Cl152": "Ta151 2.35, Li75 2.63", "Cl153": "Ta151 2.35, Li52 2.63"}, "bader_charges_e": {"Li52": 0.91, "F122": -0.82, "Ta151": 2.71, "Cl152": -0.58, "Cl153": -0.58, "sum over the atoms from the gas": -0.12}, "gap_eV": {"r²SCAN+rVV10": 3.54, "HSE06-D3(BJ)": 4.43}, "dipole_e_Å": -0.62, "other_bonds_since_the_reactants": "Li52–Cl153, Li58–Cl155, Li74–Cl156 and Li75–Cl152 formed"}, {"state": "the path's start", "is": "a minimum", "energy_eV": -0.99, "lengths_Å": {"Cl152–Li52": 2.44, "Ta151–F122": 1.91, "Ta151–Cl152": 2.6, "F122–Li50": 5.04, "F122–Li52": 4.01, "F122–Li58": 5.26, "F122–Li74": 2.09, "F122–Li75": 4.0}, "other_bonds_since_the_reactants": "Li58–Cl152, Li74–Cl152 and Li75–Cl152 formed"}, {"state": "the saddle", "is": "a saddle", "energy_eV": -0.54, "lengths_Å": {"Cl152–Li52": 2.37, "Ta151–F122": 1.89, "Ta151–Cl152": 4.05, "F122–Li50": 6.19, "F122–Li52": 6.23, "F122–Li58": 5.76, "F122–Li74": 3.55, "F122–Li75": 4.57}, "angles_deg": {"Ta151–Cl152–Li52": 133, "F122–Li52–Cl152": 41, "Cl152–Ta151–F122": 98, "Li50–F122–Ta151": 87, "Li52–F122–Ta151": 72, "Li58–F122–Ta151": 141, "Li74–F122–Ta151": 87, "Li75–F122–Ta151": 70}, "imaginary_wavenumber_per_cm": 18, "bonded_neighbours_Å": {"Li50": "F80 1.91, F119 1.96, F112 1.96, F110 1.96, F120 1.96", "Li52": "F123 1.87, F110 1.99, F129 2.03, F124 2.05, Cl152 2.37", "Li58": "F127 1.86, F112 1.98, F129 2.03, F132 2.05, Cl152 2.35", "Li74": "F135 1.87, F119 1.97, F124 2.00, F133 2.07, Cl152 2.39", "Li75": "F125 1.87, F120 1.97, F132 2.00, F133 2.07, Cl152 2.37", "F122": "Ta151 1.89, Li71 2.08", "Ta151": "F122 1.89, Cl153 2.23, Cl156 2.29, Cl154 2.30, Cl155 2.31", "Cl152": "Li58 2.35, Li52 2.37, Li75 2.37, Li74 2.39"}, "bader_charges_e": {"Li50": 0.91, "Li52": 0.91, "Li58": 0.91, "Li74": 0.91, "Li75": 0.91, "F122": -0.67, "Ta151": 2.7, "Cl152": -0.87}, "gap_eV": {"r²SCAN+rVV10": 3.06, "HSE06-D3(BJ)": 3.98}, "dipole_e_Å": -0.08, "other_bonds_since_the_reactants": "Li70–Cl155 and Li71–F122 formed"}, {"state": "the path's end", "is": "a minimum", "energy_eV": -1.19, "lengths_Å": {"Cl152–Li52": 2.31, "Ta151–F122": 1.91, "Ta151–Cl152": 4.05, "F122–Li50": 6.37, "F122–Li52": 6.2, "F122–Li58": 5.49, "F122–Li74": 3.84, "F122–Li75": 4.94}, "bonded_neighbours_Å": {"Li50": "F119 1.97, F120 1.97, F112 1.98, F80 1.98, F110 1.98, Cl152 2.73", "Li52": "F123 1.84, F110 1.97, F129 2.01, F124 2.10, Cl152 2.31", "Li58": "F127 1.84, F112 1.96, F129 2.02, F132 2.11, Cl152 2.29", "Li74": "F135 1.84, F124 1.86, F119 2.08, Cl152 2.30, Cl154 2.78", "Li75": "F125 1.84, F132 1.87, F120 2.07, F133 2.46, Cl152 2.30", "F122": "Ta151 1.91, Li71 2.04", "Ta151": "F122 1.91, F133 2.07, Cl153 2.27, Cl156 2.32, Cl154 2.34, Cl155 2.36", "Cl152": "Li58 2.29, Li75 2.30, Li74 2.30, Li52 2.31, Li50 2.73"}, "bader_charges_e": {"Li50": 0.91, "Li52": 0.91, "Li58": 0.91, "Li74": 0.91, "Li75": 0.91, "F122": -0.69, "Ta151": 2.82, "Cl152": -0.87}, "gap_eV": {"r²SCAN+rVV10": 3.71, "HSE06-D3(BJ)": 4.64}, "dipole_e_Å": -0.8, "other_bonds_since_the_reactants": "Li50–Cl152, Li58–Cl152, Li70–Cl155, Li71–F122, Li74–Cl152, Li74–Cl154, Li75–Cl152 and F133–Ta151 formed, and Li72–F133, Li74–F133 and Li75–F133 parted"}, {"state": "the surface after the step", "is": "a minimum", "lengths_Å": {"Cl152–Li52": 2.37}, "bonded_neighbours_Å": {"Li50": "F80 1.91, F112 1.96, F119 1.96, F120 1.97, F110 1.97", "Li52": "F123 1.88, F110 2.00, F129 2.03, F124 2.04, Cl152 2.37", "Li58": "F127 1.87, F112 2.00, F129 2.04, F132 2.04, Cl152 2.37", "Li74": "F135 1.87, F119 2.00, F124 2.04, F133 2.05, Cl152 2.37", "Li75": "F125 1.88, F120 2.00, F132 2.04, F133 2.04, Cl152 2.37", "Cl152": "Li58 2.37, Li74 2.37, Li52 2.37, Li75 2.37"}, "bader_charges_e": {"Li50": 0.91, "Li52": 0.91, "Li58": 0.91, "Li74": 0.91, "Li75": 0.91, "Cl152": -0.89}, "gap_eV": {"r²SCAN+rVV10": 6.58, "HSE06-D3(BJ)": 7.12}, "band_edges_from_the_vacuum_eV": {"r²SCAN+rVV10": {"highest_filled": -7.43, "lowest_empty": -0.86}, "HSE06-D3(BJ)": {"highest_filled": -8.09, "lowest_empty": -0.97}}, "dipole_e_Å": -0.31, "other_bonds_since_the_reactants": "Li58–Cl152, Li74–Cl152 and Li75–Cl152 formed"}, {"state": "the leaving gas", "is": "a molecule of TaCl₄F", "lengths_Å": {"Ta151–F122": 1.87}, "bonded_neighbours_Å": {"F122": "Ta151 1.87", "Ta151": "F122 1.87, Cl154 2.27, Cl156 2.27, Cl155 2.27, Cl153 2.32"}, "bader_charges_e": {"F122": -0.64, "Ta151": 2.69}, "homo_lumo_gap_eV": {"r²SCAN+rVV10": 4.31, "HSE06-D3(BJ)": 5.24}}]}, "structures": {"about": "Positions in Å of the reacting groups and the atoms that hold them, with the vacuum along +z. The minima and saddles are r²SCAN+rVV10's. The slab is periodic in its plane, so two bonded atoms may be printed a cell apart.", "the path's start": "Li50 6.83 7.49 11.86; Li52 5.70 5.61 14.01; Li58 4.92 8.64 13.97; Li70 10.60 9.87 13.96; Li71 11.27 7.15 13.94; Li74 8.72 6.35 14.15; Li75 7.95 9.36 14.02; F80 6.81 7.50 9.98; F110 5.81 5.82 12.04; F112 5.14 8.50 12.04; F119 8.49 6.49 12.03; F120 7.82 9.17 12.04; F122 9.00 6.19 16.22; F123 4.74 4.05 13.98; F124 7.51 4.75 13.97; F125 8.88 10.95 13.98; F127 3.36 9.57 13.98; F129 4.04 6.81 13.96; F132 6.12 10.26 13.96; F133 9.57 8.18 13.97; F135 10.29 5.41 13.92; Ta151 7.73 6.97 17.42; Cl152 6.72 7.55 15.09; Cl153 8.77 6.36 19.33; Cl154 6.48 5.00 17.19; Cl155 8.88 8.99 17.15; Cl156 5.91 8.07 18.32", "the saddle": "Li50 6.81 7.50 11.90; Li52 5.70 5.66 14.00; Li58 4.98 8.59 14.00; Li70 10.61 9.89 13.96; Li71 11.30 7.15 14.01; Li74 8.62 6.36 14.01; Li75 7.88 9.35 14.01; F80 6.82 7.50 9.99; F110 5.81 5.81 12.03; F112 5.14 8.51 12.02; F119 8.49 6.49 12.04; F120 7.83 9.17 12.05; F122 11.36 7.24 16.09; F123 4.75 4.06 13.99; F124 7.51 4.70 13.96; F125 8.87 10.94 13.98; F127 3.39 9.56 13.98; F129 4.02 6.80 13.95; F132 6.12 10.30 13.96; F133 9.59 8.19 14.08; F135 10.25 5.42 13.96; Ta151 10.09 7.81 17.36; Cl152 6.79 7.51 15.02; Cl153 11.24 7.54 19.25; Cl154 9.11 5.76 17.03; Cl155 10.66 9.95 16.69; Cl156 8.10 8.64 18.13", "the path's end": "Li50 6.83 7.50 12.00; Li52 5.66 5.65 13.97; Li58 4.94 8.58 13.97; Li70 10.69 10.00 14.06; Li71 11.42 7.10 14.12; Li74 8.57 6.15 14.14; Li75 7.76 9.50 14.14; F80 6.83 7.50 10.02; F110 5.81 5.80 12.02; F112 5.13 8.52 12.01; F119 8.52 6.51 12.09; F120 7.86 9.18 12.10; F122 11.66 7.23 16.14; F123 4.74 4.05 13.97; F124 7.51 4.64 13.96; F125 8.89 10.95 14.00; F127 3.38 9.56 13.96; F129 4.01 6.79 13.93; F132 6.10 10.35 13.97; F133 9.80 8.32 14.85; F135 10.27 5.45 13.97; Ta151 10.17 8.18 16.88; Cl152 6.81 7.50 14.74; Cl153 10.79 7.96 19.06; Cl154 9.02 6.14 16.89; Cl155 11.43 10.17 16.63; Cl156 8.25 9.43 17.18"}, "notes_on_the_results": {"doubts": ["The path's start lies 0.41 eV above the adsorbed complex. No path up to it was converged, so a higher saddle may lie there.", "At the saddle none of the step's own bonds is clearly forming or breaking: each is either well beyond a bond's length or little changed by the unstable mode, in which Cl156 moves most. So it's either a very loose saddle or that of another motion on the way, such as a group's turning. Values that rest on it are this path's, and a better path may lie lower.", "DFT also converged a saddle 0.38 eV lower, on a proposed path that the kept run didn't follow. That may belong to only a part of the step or lead to a poorer product, or the barrier may be that much lower."]}, "run_times": ["search for a molecule's low forms with the learned potential OrbMol-v2, 2 runs (6 atoms): 12 to 13 s each on 8 vCPUs (Intel Xeon).", "search for the step's paths with the learned potential PET-MAD and D3(BJ), 2 runs (156 atoms): 5,349 to 7,600 s each on 16 vCPUs (AMD EPYC).", "r²SCAN+rVV10 relaxation, with the learned potential PET-MAD choosing the steps, 6 runs (150 to 156 atoms): 31 to 279 s each on 16 vCPUs (AMD EPYC, Intel Xeon, Intel Xeon 6975P-C).", "r²SCAN+rVV10 single point, with a search for lower electronic states, 14 runs (150 to 156 atoms): 37 to 203 s each on 16 vCPUs (AMD EPYC, AMD EPYC 9755, Intel Xeon 6975P-C).", "r²SCAN+rVV10 relaxation of a molecule in the DFT code, with the learned potential PET-MAD choosing the steps, 4 runs (6 atoms): 19 to 63 s each on 8 vCPUs (AMD EPYC, Intel Xeon, Intel Xeon Platinum 8259CL).", "r²SCAN+rVV10 single point of a molecule in the DFT code, with a search for lower electronic states, 7 runs (6 atoms): 42 to 105 s each on 8 vCPUs (AMD EPYC, AMD EPYC 9755, Intel Xeon).", "r²SCAN+rVV10 search for saddles and their ends in the DFT code, with the learned potential PET-MAD choosing the steps, 2 runs (156 atoms): 1,291 to 1,615 s each on 16 vCPUs (AMD EPYC).", "rev-vdW-DF2 single point of a molecule in the DFT code, with a search for lower electronic states, 4 runs (6 atoms): 36 to 66 s each on 8 vCPUs (AMD EPYC, Intel Xeon).", "RPBE single point of a molecule in the DFT code, with a search for lower electronic states, 4 runs (6 atoms): 27 to 36 s each on 8 vCPUs (AMD EPYC, AMD EPYC 9755, Intel Xeon).", "HSE06-D3(BJ) single point of a molecule in the DFT code, with a search for lower electronic states, 2 runs (6 atoms): 43 to 45 s each on 8 vCPUs (AMD EPYC 9755, Intel Xeon).", "ωB97M-V single point of a molecule in the DFT code, with a search for lower electronic states, 2 runs (6 atoms): 96 to 110 s each on 8 vCPUs (AMD EPYC 9755, Intel Xeon).", "rev-vdW-DF2 single point, with a search for lower electronic states, 2 runs (150 atoms): 28 to 60 s each on 16 vCPUs (AMD EPYC).", "RPBE single point, with a search for lower electronic states, 2 runs (150 atoms): 17 to 54 s each on 16 vCPUs (AMD EPYC, Intel Xeon).", "HSE06-D3(BJ) single point, with a search for lower electronic states (150 atoms): 21 s on one H200.", "ωB97M-V single point, with a search for lower electronic states (150 atoms): 25 s on one H200.", "rev-vdW-DF2 single points on 4 structures in the DFT code, with a search for lower electronic states (156 atoms): 243 s on 16 vCPUs (Intel Xeon 6975P-C).", "RPBE single points on 4 structures in the DFT code, with a search for lower electronic states (156 atoms): 125 s on 16 vCPUs (AMD EPYC).", "HSE06-D3(BJ) single points on 4 structures in the DFT code, with a search for lower electronic states (156 atoms): 78 s on one H100.", "ωB97M-V single points on 4 structures in the DFT code, with a search for lower electronic states (156 atoms): 117 s on one H100.", "r²SCAN+rVV10 force constants by finite differences in the DFT code, 11 runs (150 to 156 atoms): 369 to 2,602 s each on 16 vCPUs (AMD EPYC, AMD EPYC 9755, Intel Xeon 6975P-C).", "r²SCAN+rVV10 force constants by finite differences in the DFT code, 4 runs (6 atoms): 82 to 307 s each on 8 vCPUs (AMD EPYC 9755, Intel Xeon).", "rev-vdW-DF2 single points on 5 structures in the DFT code, with a search for lower electronic states (156 atoms): 377 s on 16 vCPUs (Intel Xeon).", "RPBE single points on 5 structures in the DFT code, with a search for lower electronic states (156 atoms): 143 s on 16 vCPUs (AMD EPYC).", "HSE06-D3(BJ) single points on 5 structures in the DFT code, with a search for lower electronic states (156 atoms): 86 s on one H100.", "ωB97M-V single points on 5 structures in the DFT code, with a search for lower electronic states (156 atoms): 152 s on one H100.", "search for bound states with the learned potential PET-MAD and D3(BJ) (156 atoms): 409 s on 16 vCPUs (AMD EPYC).", "search for low forms with the learned potential PET-MAD and D3(BJ) (150 atoms): 1,852 s on 16 vCPUs (AMD EPYC).", "HSE06-D3(BJ) single point, with a search for lower electronic states (150 atoms): 218 s on 16 vCPUs (AMD EPYC).", "ωB97M-V single point, with a search for lower electronic states (150 atoms): 741 s on 16 vCPUs (AMD EPYC).", "r²SCAN+rVV10 relaxation of a molecule in the DFT code, with the learned potential OrbMol-v2 choosing the steps, 3 runs (6 atoms): 23 to 43 s each on 16 vCPUs (AMD EPYC, Intel Xeon).", "HSE06-D3(BJ) single point of a molecule in the DFT code, with a search for lower electronic states (6 atoms): 8 s on one H200.", "ωB97M-V single point of a molecule in the DFT code, with a search for lower electronic states (6 atoms): 14 s on one H200.", "HSE06-D3(BJ) single point of a molecule in the DFT code, with a search for lower electronic states (6 atoms): 13 s on one H100.", "ωB97M-V single point of a molecule in the DFT code, with a search for lower electronic states (6 atoms): 13 s on one H100."]}